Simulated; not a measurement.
{"formula": "Li2MoBr6", "space_group": "R-3", "property": "orbital make-up of the electronic states", "method": {"name": "r²SCAN+U+rVV10 (U = 2.7 eV on Mo), with Löwdin's projections of the states", "program": "our DFT code", "known_error": "In our tests on eleven compounds of Cr to Ni, VASP's U, which acts on other orbitals than our DFT code's, gave the d states 1 to 9 points more of the valence edge, in one made the lowest empty state another band's, and moved the d states' centre up by up to 0.4 eV and the anion's p down by up to 0.6 in the five where those were compared, while another choice of orbitals often changes a share by 10 to 60% of itself."}, "notes": ["Our DFT code projects the states on free atoms' orbitals, made orthogonal by Löwdin's method, and our own script averages over energy, so counts and shares are approximate.", "A shell's centre is the mean energy of the middle 80% of its filled states, over all its element's atoms, and its marks are the means around their 10% and 90% points. Its count includes its share of the bonds, so a formally empty shell has one too.", "Energies are from the valence-band top, and states are counted down to −17 eV. A shell may have gaps between its marks, so its centre is a mean and needn't be a level. Weight in a distant band can pull a mark far out, and the centre too.", "The U lowers the filled states of the shell that it acts on and raises the empty ones, so these figures depend on its size.", "The shares of the highest filled and the lowest empty state are means over any states that are degenerate with them. Those within 0.3 eV can differ, since a flatter band nearby can outweigh that state.", "The rest of the states lies in shells that aren't named, such as most elements' outer s, or in no orbital, as between the atoms. Most metals' empty p shells aren't projected on, so their neighbours' counts and shares take in part of that weight.", "These states are calculated without spin–orbit coupling, which would split Br 4p.", "The remaining notes are on the crystal's structure and ground state.", "r²SCAN+U+rVV10 can choose the wrong magnetic order, or give one to a crystal that really has none."], "caution": "The crystal's structure or ground state is in some doubt; see the notes after the results.", "values": {"filled_shells": {"Mo 4d": {"electrons_per_atom": 4.5, "centre_eV": -3.07, "lower_mark_eV": null, "upper_mark_eV": -0.6}, "Br 4p": {"electrons_per_atom": 5.4, "centre_eV": -1.83, "lower_mark_eV": -3.5, "upper_mark_eV": -0.5}}, "shares_within_0.3_eV_of_the_valence_band_top_percent": {"Br 4p": 77, "Mo 4d": 22, "the rest": 2}, "shares_within_0.3_eV_of_the_conduction_band_bottom_percent": {"Mo 4d": 67, "Br 4p": 30, "the rest": 3}, "shares_of_the_highest_filled_state_percent": {"Br 4p": 77, "Mo 4d": 22, "the rest": 1}, "shares_of_the_lowest_empty_state_percent": {"Mo 4d": 77, "Br 4p": 20, "the rest": 3}, "other_spins_edge_below_the_valence_band_top_eV": 0.24, "other_spins_edge_above_the_conduction_band_bottom_eV": 1.69, "top_and_bottom_have_opposite_spins": false}, "structure": {"cell": {"a": 6.592, "c": 18.273}, "sites": [["Li", "6c", 0, 0, 0.3322], ["Mo", "3a", 0, 0, 0], ["Br", "18f", 0.0025, 0.319, 0.0809]], "relaxed_in": "r²SCAN+U+rVV10 (U = 2.7 eV on Mo)", "starting_structure": "a calculated one, made by putting other elements into a structure from the Materials Project or the Crystallography Open Database and relaxing it with the learned potential PET-OMat"}, "ground_state": {"method": "r²SCAN+U+rVV10", "program": "our DFT code", "energy_above_hull_meV_per_atom": 32, "magnetic_order": "ferromagnetic"}, "notes_on_the_results": {"notes": ["Part of Mo 4d lies far down, among the s bands, which pull its lower mark down to −6.4 eV, so that isn't given as a value.", "The remaining notes are on the crystal's structure and ground state.", "The gap depends on the magnetic order: on the k-points of the final runs in r²SCAN+U+rVV10, an order with opposed spins at +3.4 meV per Mo has a gap about 0.3 eV wider than the given order's.", "The electrons with a U may settle in several states, and this is the lowest that a search found in this cell.", "The gap in r²SCAN+U+rVV10 may be too narrow, but a U on Mo or W can also open a gap in a crystal that is really a metal."]}, "run_times": {"this_property": ["Our DFT code, r²SCAN+U+rVV10 single point with density of states (9 atoms, 6×6×6 k-mesh, 10×10×10 k-mesh for the density of states, spin-polarised): 27 s on 16 vCPUs (Intel Xeon)."]}}